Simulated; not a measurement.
{"property": "core-level binding energies and their shifts (XPS)", "surface": "TiN(111), with a full layer of O in the places of the next N, and H on one O in three", "species": "AlMe3 (trimethylaluminium), adsorbed whole. Its Al is bonded to 1 O of the surface.", "structure_from": "r²SCAN+rVV10 in our DFT code relaxed it, after a search with a learned potential. It's the lowest structure found in which the adsorbate stays whole, and its reactions, which may lead lower, weren't searched for. In that functional it lies at -1.70 eV from the clean slab and the free adsorbate.", "series": ["Core levels after adsorption of the methylaluminium chlorides on TiN(111), with a full layer of O in the places of the next N, and H on one O in three, changing the number of Cl", "Core levels after adsorption of compounds of Al on TiN(111), with a full layer of O in the places of the next N, and H on one O in three, changing the ligands", "Core levels after adsorption of the compounds MMe3 on TiN(111), with a full layer of O in the places of the next N, and H on one O in three, changing the central atom M", "Core levels after adsorption of AlMe3 on the metals, nitrides and oxides that meet in selective deposition, changing the surface", "Core levels after adsorption of AlMe3 on TiN(111), changing how the surface is ended"], "slab": "The slab was cut from the bulk crystal, with 7 atomic layers, of which 4 are Ti. The lowest 3 are held at the bulk's places. A held layer of O covers its back. Here its cell has 48 Ti, 36 N, 24 O, 13 H, Al and 3 C in all, on 0.93 nm², which makes 1.08 of the added species per nm². The full, ordered layer is an idealised ending.", "definition": "A binding energy is the energy that takes one electron out of that atom's core shell, with the other electrons relaxed and the nuclei held, as in the main line of an X-ray photoelectron spectrum (XPS). It counts from the Fermi level. For a shift from a gas, the clean face's work function is added. A shift is this line less the other, so that a positive one is a higher binding energy. Its initial-state part is the change in the depth of the shell's Kohn–Sham level without a hole, and its final-state part is the rest, which is negative where the hole is better screened. Satellites, multiplets and vibrations are left out.", "method": "Plane-wave PAW DFT in VASP 6.6.1, in r²SCAN, RPBE and PBEsol, all on that one structure, with a cutoff of 450 eV, real-space projectors, Gaussian smearing of 0.15 eV, a shifted 3×3 mesh, and the Coulomb kernel cut off across the vacuum. The PAW files are Ti_sv, N_GW, O, H, Al_GW and C. Each energy is the difference of two self-consistent total energies, with and without the hole (ΔSCF). The hole is spherical and has no spin, and the rest of the core is frozen. The runs have no spin. The electron goes to the Fermi level. Our own classical correction, for a charge and its mirror image with the calculated dipole, takes out the repulsion of the hole's periodic images. Charges are Bader's, from critic2, and count the hole's own. They're only a rough guide to a shift, since a hole makes its atom's basin swell, and the border between two atoms of one element moves easily. So a species' gain of Bader electrons overstates what the hole draws from the slab, most of all where its atom is bonded to the surface. A bond here is a distance within about 0.4 Å of the sum of two covalent radii.", "scale": "The calculation gives only differences, so each functional is made to match one measured line of each element, which no shift depends on: Al 2p3/2 at 72.7 eV from the Fermi level in aluminium (as given by Preobrajenski et al., 2021); C 1s at 290.84 eV in CH4 gas (as given by Wang and Chong, 2025); O 1s at 539.9 eV in H2O gas (as given by Ozaki et al., 2016); N 1s at 405.52 eV in NH3 gas (as given by Jana and Herbert, 2023); Ti 2p3/2 at 453.8 eV from the Fermi level in titanium (as given by the X-Ray Data Booklet).", "known_errors": "Our lab check was on faces of metals, clean and with atoms or small molecules. r²SCAN missed 19 measured shifts of the substrate's own top atoms by 0.07 eV on average, or 20% of their mean size (RPBE by 0.06 eV and PBEsol by 0.06 eV), and by 0.1 at most, and had the right sign in 15 of the 15 of 0.2 eV or more. It missed 34 binding energies by 0.20 eV on average, or 0.05% (RPBE by 0.26 eV and PBEsol by 0.27 eV), and by 0.7 at most. In a change of those from one species or surface to another it missed by 0.29 eV, or 23% of the changes' mean size. That met our own marks. It had no case like this one, with such a species on this sort of substrate, so these values' errors may be larger. The scale of Al and Ti is set in a metallic crystal, and carries over to other materials less well. On such scales r²SCAN's binding energies of gases were off from measurements by -0.1 to +0.1 eV for Sn, -1.2 to -0.3 eV for Ti, -1.1 to -0.3 eV for Cr, +0.3 to +0.4 eV for Fe and +0.2 to +0.9 eV for Co (at most 0.3%), and no other element was tested. A distance between such a line and another element's has that error too, and shifts between like compounds should be surer. On the molecules by which we chose the PAW files, r²SCAN's shifts differed on average from those of all-electron PySCF, whose whole core relaxes, by 0.15 eV for Al (6%; 6 molecules; 0.09 eV in the final-state part alone), 0.05 eV for C (1%; 10 molecules; 0.03 eV in the final-state part alone), 0.03 eV for O (2%; 8 molecules; 0.05 eV in the final-state part alone), 0.04 eV for N (1%; 8 molecules; 0.02 eV in the final-state part alone) and 0.09 eV for Ti (3%; 3 molecules; 0.10 eV in the final-state part alone). In tests on Al, Cu or Ru, a line moved by 0.02 eV on average and 0.07 at most with the holes twice as far apart, at the same coverage (6 holes, in PBEsol); by 0.01 eV on average and 0.02 at most with a finer k-mesh (6 holes, in PBEsol); by 0.04 eV on average and 0.14 at most with a cutoff of 600 eV and exact projectors (6 holes, in r²SCAN). At the top of a tall species the holes' distance moved one by 0.11 eV. No thicker slab of a metal was tested. No shift of a surface species from a free molecule was checked against measurements, and such a one also has the error of the face's vacuum level. The lines are for this coverage, and include the field of the species in the other cells. In three PBEsol tests outside metals, a quarter of the coverage moved a line by 0.14 to 0.37 eV, or 14 to 27% of the species' change to the vacuum level. A line also depends on its structure: bonds 0.02 Å shorter moved one molecule's Hf 4f by 0.22 eV.", "substrate": {"about": "Its own lines are of a hole in a supercell of 128 atoms of the bulk crystal, at the slab's calculated lattice. The scales' crystals have lattices of their own, so even a pure metal's line can differ a little from the one that sets its scale.", "binding_energy_eV": {"Ti 2p3/2": {"r²SCAN": 454.73, "RPBE": 454.75, "PBEsol": 454.76}, "N 1s": {"r²SCAN": 397.22, "RPBE": 397.22, "PBEsol": 397.43}}, "clean_face's_work_function_eV": {"r²SCAN": 3.48, "RPBE": 3.35, "PBEsol": 3.56}, "work_function_with_the_species_in_r²SCAN_eV": 4.53}, "lines": [{"line": "Al 2p3/2", "atom": "Al1", "which_is": "Al in AlMe3, bonded to 3 C, and to O of the surface", "atoms_like_it_with_itself": 1, "bond_lengths_ang": {"C": [1.99, 1.99, 1.99], "surface O": [1.91]}, "height_over_the_clean_face's_outermost_heavy_atom_ang": 1.9, "binding_energy_eV": {"r²SCAN": 72.7, "RPBE": 72.69, "PBEsol": 72.58}, "shifts": [{"from": "free AlMe3's Al bonded to 3 C", "eV": {"r²SCAN": -3.16, "RPBE": -3.24, "PBEsol": -3.18}, "initial-state_part_in_r²SCAN_eV": -1.36, "final-state_part_in_r²SCAN_eV": -1.8}], "in_r²SCAN": {"bader_charge_without_and_with_the_hole_e": [2.33, 2.46], "species'_gain_of_bader_electrons_with_the_hole": 0.28, "correction_for_the_hole's_images_already_included_eV": -0.23}}, {"line": "C 1s", "atom": "C2", "which_is": "C in AlMe3, bonded to 3 H and Al", "atoms_like_it_with_itself": 3, "bond_lengths_ang": {"H": [1.1, 1.1, 1.1], "Al": [1.99]}, "height_over_the_clean_face's_outermost_heavy_atom_ang": 2.6, "doubt": "With a hole in every cell the work function is under 2 eV, so the species probably draws too many electrons. In one such test, putting the holes twice as far apart cut those by 30%, and the line by 0.11 eV.", "binding_energy_eV": {"r²SCAN": 283.57, "RPBE": 283.67, "PBEsol": 283.64}, "shifts": [{"from": "free AlMe3's C bonded to 3 H and Al", "eV": {"r²SCAN": -2.4, "RPBE": -2.42, "PBEsol": -2.34}, "initial-state_part_in_r²SCAN_eV": -0.93, "final-state_part_in_r²SCAN_eV": -1.47}], "in_r²SCAN": {"bader_charge_without_and_with_the_hole_e": [-0.71, -1.34], "species'_gain_of_bader_electrons_with_the_hole": 0.18, "correction_for_the_hole's_images_already_included_eV": -0.35}}, {"line": "O 1s", "atom": "O3", "which_is": "surface O bonded to 3 Ti, and to Al of the species", "atoms_like_it_with_itself": 1, "bond_lengths_ang": {"Ti": [2.07, 2.07, 2.07], "species Al": [1.91]}, "height_over_the_clean_face's_outermost_heavy_atom_ang": 0.0, "binding_energy_eV": {"r²SCAN": 530.85, "RPBE": 530.71, "PBEsol": 530.91}, "in_r²SCAN": {"bader_charge_without_and_with_the_hole_e": [-1.42, -0.9], "correction_for_the_hole's_images_already_included_eV": -0.02}}], "agreement_of_the_functionals": {"shifts_whose_sign_they_agree_on": 2, "shifts_whose_sign_they_disagree_on": 0, "their_mean_span": "0.08 eV, or 3% of the shifts' mean size"}, "clean_face's_top_atoms'_binding_energies_in_r²SCAN_eV": ["O bonded to H and 3 Ti, 0.0 Å deep: 532.67", "O bonded to 3 Ti, 0.1 Å deep: 530.14"], "structure": {"about": "In Å, with z along the outward normal. The atoms with lines are numbered, and the rest of the species and the slab's nearest atoms follow.", "cell_ang": [[10.347, 0.0, 0.0], [-5.174, 8.961, 0.0], [0.0, 0.0, 24.0]], "atoms": ["Al1 0.00 0.00 0.00", "C2 0.24 -1.86 0.69", "O3 0.00 0.00 -1.91", "C 1.49 1.13 0.69", "H 1.32 1.16 1.77", "H 1.49 2.19 0.39", "H 2.51 0.73 0.60", "H 0.35 -1.73 1.77", "H 1.15 -2.39 0.39", "H -0.63 -2.54 0.60", "C -1.73 0.73 0.69", "H -1.66 0.56 1.77", "H -1.88 1.81 0.60", "H -2.64 0.20 0.39", "H 0.02 -2.88 -1.01", "H -2.50 1.41 -1.01", "H 2.47 1.45 -1.01", "Ti -1.70 -0.06 -3.09", "Ti 0.90 -1.45 -3.09", "Ti 0.80 1.51 -3.09", "O 0.00 -2.99 -1.98", "O -2.59 1.50 -1.98", "O 2.59 1.49 -1.98", "N -0.86 -1.50 -4.25", "N -0.87 1.49 -4.25", "N 1.73 0.01 -4.26", "O 2.58 -1.49 -2.06", "O -0.01 2.98 -2.06", "O -2.58 -1.50 -2.06", "O 2.58 4.48 -2.06", "O 2.59 -4.48 -2.06", "O -5.17 0.00 -2.06", "Ti 0.00 0.00 -5.49"]}, "run_times": ["the ground state of a slab in VASP, in PBEsol and then RPBE and then r²SCAN (125 atoms): 3,331 s on 16 vCPUs (AMD EPYC).", "a core hole of a slab in VASP, in PBEsol and then RPBE and then r²SCAN, 3 runs (125 atoms): 2,502 to 6,638 s each on 16 vCPUs (Intel Xeon)."]}